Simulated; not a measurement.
{"formula": "CrMnBeAl", "space_group": "F-43m", "property": "relaxed structure and formation energy", "method": {"name": "r²SCAN", "program": "dft", "known_error": "On magnetic metals in our tests, it missed measured formation enthalpies by 0.08 eV per atom and volumes by 2% on average. Its competing phases and elements may have used any of our builds. Put on one zero, their energies agreed within 0.13 meV per atom in nine of ten, but about one magnetic run in fifty ended in another state."}, "notes": ["A learned potential took the relaxation's first steps, and DFT finished it. No distortion of lower symmetry was looked for, except any that an order of spins or orbitals brings, so the crystal may be unstable against one.", "The hull is built from a list of measured and predicted phases of these elements, in the same method. Most of those were relaxed by a learned potential and then loosely by DFT, which in a few left the potential's cell as it was.", "In our tests the cohesive energies of 22 transition metals missed by 0.4 eV per atom on average, and a compound carries its elements' errors in proportion.", "Our list of phases has no other structure of this formula, so none was compared.", "r²SCAN puts the magnetic metals Cr, Fe and Co too low in energy beside many of their compounds, so one that has been made can seem unstable, most of all where that element is among its competing phases. In our tests, the formation energies of CoSb, Co₂P, Zr₂Co, HfCo₂, FeGe, FeSi and Cr₃Si lay about 0.1 to 0.2 eV per atom above measured ones, but those of Pt's alloys with Cr or Fe (CrPt₃, FePt, FePt₃ and Fe₃Pt) lay about as far below.", "r²SCAN can give a metal moments that are too large, or that the real one lacks, and can choose the wrong order."], "caution": "Some of these results are doubtful; see the notes after them.", "values": {"formation_energy_eV_per_atom": -0.146, "energy_above_hull_meV_per_atom": 120, "cohesive_energy_eV_per_atom": 3.67, "band_gap_eV": 0.0, "states_at_fermi_level_per_eV_per_atom": 0.07, "unenhanced_sommerfeld_coefficient_mJ_per_K2_per_mol_of_atoms": 0.16, "density_g_per_cm3": 4.95, "volume_Å3_per_atom": 11.98, "magnetic_order": "ferrimagnetic", "kind_of_order_is_decided_in_this_method": true, "net_moment_μB_per_formula_unit": 0.0, "dimensions_of_bonding": 3, "is_polar": false, "nearest_neighbours_Å": {"Cr–Be": 2.5, "Cr–Mn": 2.5, "Mn–Al": 2.5}, "neighbours": {"Cr": "4 Mn at 2.50 Å, 4 Be at 2.50 Å and 6 Al at 2.88 Å", "Mn": "4 Cr at 2.50 Å, 4 Al at 2.50 Å and 6 Be at 2.88 Å", "Be": "4 Cr at 2.50 Å, 4 Al at 2.50 Å and 6 Mn at 2.88 Å", "Al": "4 Mn at 2.50 Å, 4 Be at 2.50 Å and 6 Cr at 2.88 Å"}, "lowest_mixture_of_other_formulas": [{"formula": "MnAl", "space_group": "P4/mmm", "share_of_atoms": 0.5, "formation_energy_eV_per_atom": -0.324, "structure_is_from": "the Materials Project"}, {"formula": "CrBe2", "space_group": "Fd-3m", "share_of_atoms": 0.375, "formation_energy_eV_per_atom": -0.278, "structure_is_from": "our own calculations"}, {"formula": "Cr", "share_of_atoms": 0.125}], "energy_above_that_mixture_meV_per_atom": 120}, "structure": {"cell": {"a": 5.767}, "sites": [["Cr", "4a", 0, 0, 0], ["Mn", "4c", 0.25, 0.25, 0.25], ["Be", "4d", 0.75, 0.75, 0.75], ["Al", "4b", 0.5, 0.5, 0.5]], "relaxed_in": "r²SCAN", "before_relaxation": {"source": "a calculated one from the Open Quantum Materials Database", "space_group": "F-43m", "cell": {"a": 5.59}, "sites": [["Cr", "4a", 0, 0, 0], ["Mn", "4c", 0.25, 0.25, 0.25], ["Be", "4d", 0.75, 0.75, 0.75], ["Al", "4b", 0.5, 0.5, 0.5]]}}, "notes_on_the_results": {"notes": ["The states at the Fermi level are averaged over about 0.1 eV. Its bands overlap so little that this average may be what gives it most of them, so they and the Sommerfeld coefficient are only rough.", "The formation energy is relative to antiferromagnetic bcc Cr, antiferromagnetic δ-Mn (lower in r²SCAN than its usual form), hcp Be and fcc Al.", "It has no gap, as the valence and conduction bands overlap, by at least 0.06 eV."]}, "run_times": {"relaxation_and_ground_state": ["The learned potential PET-OMat, first guess at the structure, which DFT may not use (4 atoms): 10 s on 4 vCPUs (AMD EPYC).", "r²SCAN single point, 8 runs (spin-polarised): from 10 s (4 atoms, 6×6×6 k-mesh) to 5.1 min (16 atoms, 256 k-points, light settings) on 4 vCPUs (Intel Xeon), summing to 14 min.", "r²SCAN relaxation, 5 runs (4 atoms): from 6 s (1,024 k-points, 5 steps) to 17 s (17×17×17 k-mesh, 4 steps) on 4 vCPUs (Intel Xeon), summing to 50 s.", "r²SCAN relaxation (4 atoms, 16×16×16 k-mesh, spin-polarised, 2 steps): 11 s on 16 vCPUs (Intel Xeon).", "r²SCAN single point, 16 runs (light settings): from 3 s (4 atoms, 1,024 k-points) to 18 s (8 atoms, 512 k-points, spin-polarised) on 4 vCPUs (Intel Xeon), summing to 2.9 min.", "r²SCAN single point with band energies, 5 runs (4 atoms, 16×16×16 k-mesh, spin-polarised): from 16 s (bands at 22 k-points) to 22 s (bands at 11 k-points) on 4 vCPUs (Intel Xeon), summing to 92 s.", "r²SCAN single point with band energies (4 atoms, 16×16×16 k-mesh, bands at 469 k-points, spin-polarised): 13 s on 16 vCPUs (Intel Xeon).", "Together these used 83 vCPU-minutes."]}}